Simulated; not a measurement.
{"fragment": "CH2CH2OH", "formula": "C2H5O", "covered_by": "CO*, 10 in the cell, or 9.9 a nm²", "face": "Rh(111)", "about": "Part of a network of reactions for the thermal atomic layer deposition of Rh on itself. The slab was cut from the crystal at rev-vdW-DF2's lattice (a = 3.811 Å), and is 6.6 Å thick, with its lowest 50% of atoms held. In rev-vdW-DF2's tests of this slab with Cl, CO and an adatom, a finer k-mesh than the energies' moved an energy of adsorption by up to 0.01 eV (0.6%), a wider cell (where the site was the same) by 0.04 eV (2.1%), and more held layers by 0.06 eV (3.0%), where the percentages are of those energies' mean size. The clean slab has no moment in rev-vdW-DF2, but r²SCAN+rVV10 has a magnetic state that is 3 meV an atom lower, which isn't used.", "method": "Plane-wave PAW DFT in our DFT code. rev-vdW-DF2 made the structures and vibrations, from starts that learned potentials proposed, and r²SCAN+rVV10, optB88-vdW and RPBE are single points on those structures. optB88-vdW is close kin to rev-vdW-DF2, so their agreement shows little. RPBE has no dispersion, so it binds large fragments too weakly, to the slab and to each other. A star marks what is adsorbed. Energies are electronic, with no zero-point energy unless they say so. PET-MAD ran with D3 dispersion. The slab is Rh64, with its lowest 32 atoms held, in a cell of 1.01 nm² by 22.5 Å, with a dipole correction. Its k-mesh is 2×2 shifted for structures and 3×3 shifted for energies, which are extrapolated from a Gaussian smearing of 0.2 eV. Each energy had a search for lower electronic states. rev-vdW-DF2's also tested for a magnet, and the other methods have spin only where it found one. In a bond or a structure the slab's atoms are marked (s) and the layer's (l), and z is from the slab's highest atom under the layer alone. Atoms count as bonded within 1.22 times the sum of their covalent radii plus 0.1 Å, and hollows of different stacking aren't told apart. Wavenumbers are with the slab held still, so by the reduced mass the stretch of a bond to one of its atoms is too low, by up to about half where that atom is much the lighter. The layer is held still too, so the stretch of a heavy atom's bond to one of its light atoms can be several times too low. The layer's copies are spectators, and whatever the equation names is added to them. Every structure has that same count, which stay whole on the slab but are arranged anew, and its energy is taken against the layer alone, as its own search arranged it, which needn't be the lowest way. What is added can squeeze the spectators into the rest of a small cell, which can cost more than on a wide face at this coverage. Only a metal atom that is added, bare or in a complex, may bond to spectators, and not if one of its ligands is their like. Any other bond to one counts as another species, and so as another step. Whether such a layer would form, or last at a process's temperature, isn't tested here.", "the_layer_alone_in_rev-vdW-DF2": {"copies_by_their_bonds": {"C to 3 Rh": 6, "C to 2 Rh": 2, "C to 1 Rh": 2}}, "known_errors": ["Against 9 binding energies of H, O and small molecules on Ru, Rh and Ir, derived from measurements, the mean absolute error was 0.33 eV (29% of the mean size) in rev-vdW-DF2, 0.49 (43%) in r²SCAN+rVV10, 0.33 (29%) in optB88-vdW and 0.29 (25%) in RPBE. In rev-vdW-DF2, all of them were too strong. RPBE's error is mostly that of NH₃ and two alkanes, which it binds too weakly or not at all. In rev-vdW-DF2, 7 differences between them of over 0.2 eV (0.61 on average) were 25% off, and 100% had the right sign. So rev-vdW-DF2 missed our pass mark (0.2 eV and 25%, with differences under 50% off and 85% right in sign). Trends between faces are barely tested. No measured case had a halogen, a precursor or a large ligand, or was on Mo or a compound.", "That check is of clean faces. Among spectators only two values were checked, water's binding among O on Ru and CO's barrier to burning among O on Rh (with 0.44 of a layer, against the measured 0.5), and the mean absolute error was 0.18 eV (20% of the mean size) in rev-vdW-DF2, 0.33 (37%) in r²SCAN+rVV10, 0.18 (21%) in optB88-vdW and 0.27 (30%) in RPBE. These are too few for a pass.", "A lower arrangement may exist. A fragment that is no step's reactant has seldom had such a start.", "Of 161 random states and tops on covered faces, a search twice as long from another seed found one lower by over 0.1 eV for 29 (18%), by 1.12 eV at most, and only a higher one for 25. It found one for 1 of the 2 that had none.", "In 14 random cases with no spin in the narrower cells, VASP's r²SCAN+rVV10 gave the saddles' heights over their two ends within 0.008 eV of this program's on average (1.0% of their mean size), and 0.04 eV at worst."], "search": "The learned potential PET-MAD relaxed 72 starts, and then 48 changes to the lowest. Some were set aside, as it bonded to a spectator (17 starts); it broke up (3 starts). Another learned potential relaxed the lowest again. DFT relaxed 5 of the proposed structures.", "reaction": "2 CH4(g) + H2O(g) → CH2CH2OH* + 2.5 H2(g)", "its_energy_eV": {"covered": {"rev-vdW-DF2": 1.72, "r²SCAN+rVV10": 1.61, "optB88-vdW": 1.78, "RPBE": 3.93, "range": "2.32 eV, 103% of their mean size (0.17 eV without RPBE)", "signs": "agree"}, "clean": {"rev-vdW-DF2": 1.39, "r²SCAN+rVV10": 1.38, "optB88-vdW": 1.34, "RPBE": 2.63}}, "rise_from_the_clean_face_eV": {"rev-vdW-DF2": 0.32, "r²SCAN+rVV10": 0.23, "optB88-vdW": 0.44, "RPBE": 1.3, "range": "1.07 eV, 187% of their mean size (0.21 eV without RPBE)", "signs": "agree"}, "in_rev-vdW-DF2": {"bonded": "C to 1 Rh; O to 1 Rh", "bonded_on_the_clean_face": "C to 1 Rh; O to 1 Rh", "bonds_to_the_slab_Å": {"C1–Rh(s)": [2.12], "O7–Rh(s)": [2.18]}, "own_bonds_Å": {"C1–H2": 1.1, "C1–H3": 1.09, "C1–C4": 1.49, "C4–H5": 1.1, "C4–H6": 1.11, "C4–O7": 1.45, "O7–H8": 0.99}, "bader_charge_e": 0.11, "bader_charges_e": {"C1": -0.11, "H2": 0.05, "H3": 0.07, "C4": 0.44, "H5": 0.03, "H6": 0.06, "O7": -1.03, "H8": 0.6}, "work_function_eV": {"the_layer_alone": 7.07, "with_it": 6.65}, "wavenumbers_cm-1": "134 179 185 228 285 402 457 618 694 881 895 1046 1093 1132 1197 1274 1370 1392 1421 2903 2959 3014 3080 3425", "to_the_nearest_spectators_Å": ["H8–O(l) 1.98", "H3–O(l) 2.26", "H5–O(l) 2.39"], "structure_Å": "C1 0.00 0.00 2.03; H2 -0.97 -0.44 2.28; H3 0.79 -0.63 2.45; C4 0.10 1.37 2.61; H5 1.09 1.83 2.44; H6 -0.08 1.34 3.70; O7 -0.94 2.19 2.03; H8 -0.95 3.09 2.45; Rh(s) 0.25 -0.09 -0.07; Rh(s) -1.01 2.17 -0.15; O(l) -1.12 5.06 2.49; O(l) 2.79 -1.70 2.52; O(l) 1.53 4.17 2.59"}, "run_times": ["a search for a fragment's layers with the learned potential PET-MAD (104 atoms): 1,546 s on 16 vCPUs (AMD EPYC).", "anneals by molecular dynamics, and relaxations with a learned potential, and not DFT (84 atoms): 80 s on one shared H100.", "relaxations with a learned potential, and not DFT, 2 runs (84 to 92 atoms): 2 s each on one shared H100.", "rev-vdW-DF2 relaxation of a slab in our DFT code, 9 runs (84 to 92 atoms): 51 to 257 s each on 16 vCPUs (AMD EPYC, Intel Xeon).", "rev-vdW-DF2 single point on a slab in our DFT code, with a search for lower electronic states, 4 runs (84 to 92 atoms): 41 to 658 s each on 16 vCPUs (AMD EPYC, Intel Xeon).", "a search for a fragment's poses with the learned potential PET-MAD (72 atoms): 469 s on 16 vCPUs (AMD EPYC).", "a search for a fragment's poses among spectators with the learned potential PET-MAD (92 atoms): 1,260 s on 16 vCPUs (Intel Xeon).", "r²SCAN+rVV10 single point on a slab in our DFT code, with a search for lower electronic states, 2 runs (84 to 92 atoms): 127 to 204 s each on 16 vCPUs (AMD EPYC).", "optB88-vdW single point on a slab in our DFT code, with a search for lower electronic states, 2 runs (84 to 92 atoms): 64 to 80 s each on 16 vCPUs (AMD EPYC).", "RPBE single point on a slab in our DFT code, with a search for lower electronic states, 2 runs (84 to 92 atoms): 59 to 76 s each on 16 vCPUs (AMD EPYC, Intel Xeon).", "rev-vdW-DF2 force constants of an adsorbate by finite differences in our DFT code, 2 runs (92 atoms): 331 to 604 s each on 16 vCPUs (AMD EPYC, Intel Xeon)."]}